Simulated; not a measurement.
{"formula": "Ca2YbRuO6", "space_group": "P2_1/c", "property": "relaxed structure and formation energy", "method": {"name": "r²SCAN", "program": "our DFT code", "known_error": "On oxides and halides in our tests, it missed measured formation enthalpies by 0.07 eV per atom and volumes by 1% on average."}, "notes": ["A learned potential took the relaxation's first steps, and DFT finished it. No distortion of lower symmetry was looked for, except any that an order of spins or orbitals brings, so the crystal may be unstable against one.", "The values with spin–orbit coupling rest on a further run, with no atom moved and the spins started along c. All the others leave it out. In our tests on six compounds, our DFT code and VASP differed by 0.01 eV per atom on average in the coupling's effect on the formation energy.", "The hull is built from a list of measured and predicted phases of these elements, in the same method. Most of those were relaxed by a learned potential and then loosely by DFT, which in a few left the potential's cell as it was.", "In our tests the cohesive energies of 22 transition metals missed by 0.4 eV per atom on average, and a compound carries its elements' errors in proportion.", "A label such as O1 counts that element's sites, in the structure's order.", "The formation energy is relative to fcc Ca, fcc Yb, hcp Ru and O₂ molecules.", "r²SCAN binds trivalent Yb too weakly, by about 0.6 eV for each Yb atom beyond its usual error, and divalent YbCl₂ by 0.4, in our tests against measurement. It also puts Yb's filled 4f levels too high, which narrows the gap of a compound of divalent Yb or closes it.", "Beside the open 4f shell of trivalent Ce, Eu or Yb, the gap in r²SCAN usually opens at the 4f levels, and was 4 to 8 times too narrow in our tests on five oxides.", "The magnetic orders were compared without spin–orbit coupling, which is strong on Ru, and can change which is lowest.", "r²SCAN can choose the wrong magnetic order, or give one to a crystal that really has none."], "values": {"formation_energy_eV_per_atom": -2.641, "energy_above_hull_meV_per_atom": 0, "cohesive_energy_eV_per_atom": 5.59, "band_gap_eV": 0.68, "gap_is_direct": false, "least_direct_gap_eV": 0.72, "density_g_per_cm3": 6.0, "volume_Å3_per_atom": 12.47, "magnetic_order": "antiferromagnetic", "kind_of_order_is_decided_in_this_method": true, "net_moment_μB_per_formula_unit": 0.0, "formation_energy_with_spin_orbit_eV_per_atom": -2.654, "band_gap_with_spin_orbit_eV": 0.62, "dimensions_of_bonding": 3, "is_polar": false, "nearest_neighbours_Å": {"Ru–O": 1.95, "Yb–O": 2.18, "Ca–O": 2.33}, "neighbours": {"Ca": "8 O at 2.33 to 2.83 Å [1 more O at 3.30 Å]", "Yb": "6 O (2 at 2.18, 2 at 2.19 and 2 at 2.20 Å) [YbO₆ octahedron]", "Ru": "6 O (2 at 1.95 and 4 at 1.96 Å) [RuO₆ octahedron]", "O1": "1 Ru at 1.96 Å, 1 Yb at 2.19 Å and 2 Ca at 2.33 and 2.41 Å", "O2": "1 Ru at 1.95 Å, 1 Yb at 2.18 Å and 3 Ca (1 at 2.36, 1 at 2.62 and 1 at 2.79 Å)", "O3": "1 Ru at 1.96 Å, 1 Yb at 2.20 Å and 3 Ca (1 at 2.37, 1 at 2.59 and 1 at 2.83 Å)"}, "shortest_distances_of_other_pairs_Å": {"Ca–Yb": 3.21, "Ca–Ru": 3.23, "Ca–Ca": 3.86, "Yb–Ru": 3.95}, "lowest_mixture_of_other_formulas": [{"formula": "Ca4Ru2O9", "space_group": "P2_1/c", "share_of_atoms": 0.75, "formation_energy_eV_per_atom": -2.36, "structure_is_by_analogy": true}, {"formula": "Yb2O3", "space_group": "Ia-3", "share_of_atoms": 0.25, "formation_energy_eV_per_atom": -3.469, "structure_is_from": "the Materials Project"}], "energy_above_that_mixture_meV_per_atom": -4}, "structure": {"cell": {"a": 5.507, "b": 5.728, "c": 9.623, "beta": 124.75}, "sites": [["Ca", "4e", 0.264, 0.0568, 0.7486], ["Yb", "2a", 0, 0, 0], ["Ru", "2d", 0.5, 0, 0.5], ["O", "4e", 0.1602, 0.0397, 0.2658], ["O", "4e", 0.2653, 0.6872, 0.052], ["O", "4e", 0.3762, 0.2165, 0.0582]], "relaxed_in": "r²SCAN", "before_relaxation": {"source": "a calculated one from the Open Quantum Materials Database", "space_group": "P2_1/c", "cell": {"a": 5.47, "b": 5.77, "c": 9.574, "beta": 124.63}, "sites": [["Ca", "4e", 0.2672, 0.0659, 0.7473], ["Yb", "2a", 0, 0, 0], ["Ru", "2d", 0.5, 0, 0.5], ["O", "4e", 0.1535, 0.0462, 0.2709], ["O", "4e", 0.2694, 0.6801, 0.0564], ["O", "4e", 0.3974, 0.2184, 0.0677]]}}, "notes_on_the_results": {"notes": ["Through its 8 O, Ca shares faces with 1 Yb and 1 Ru, edges with 4 Ca, 2 Yb and 2 Ru, and corners with 6 Ca, 1 Yb and 1 Ru. Through its 6 O, Yb shares faces with 2 Ca, edges with 4 Ca, and corners with 2 Ca and 6 Ru. Through its 6 O, Ru shares faces with 2 Ca, edges with 4 Ca, and corners with 2 Ca and 6 Yb.", "Another structure of this formula, one built by analogy with a form of Ca₂NdRuO₆, in space group Pc, lies 35 meV per atom above the crystal.", "The band gap is indirect, from the zone-boundary point k = (0, 0.5, 0.5) to the zone-boundary point k = (0, 0, 0.5). The least direct gap lies at the zone-boundary point k = (0, 0.5, 0.5). Here k is in the reciprocal axes of the conventional cell.", "A run with spin–orbit coupling can settle in several states, so it was started both afresh and from the saved density of a run without the coupling. The start from the density gives the values with the coupling, since it ended 8 meV per Yb atom below the fresh start, which had a gap of 0.54 eV. These starts can't rule out a still lower state. Each run that read the density was on our DFT code, and its time includes a repeat of the run that saved it."]}, "run_times": {"relaxation_and_ground_state": ["Our DFT code, r²SCAN single point, 2 runs (20 atoms): 28 s (72 k-points, light settings) and 12 min (36 k-points, spin-polarised) on 4 vCPUs (AMD EPYC).", "Our DFT code, r²SCAN single point, 27 runs (spin-polarised): from 38 s (20 atoms, 90 k-points, light settings) to 6.3 min (20 atoms, 192 k-points) on 16 vCPUs (AMD EPYC), summing to 65 min.", "Our DFT code, r²SCAN relaxation, 4 runs (20 atoms, spin-polarised): from 3.4 min (72 k-points, 7 steps) to 10 min (72 k-points, 6 steps) on 16 vCPUs (AMD EPYC), summing to 30 min.", "Our DFT code, r²SCAN relaxation, with its SCF unconverged (20 atoms, 72 k-points, spin-polarised): 1.9 min on 16 vCPUs (AMD EPYC).", "Our DFT code, r²SCAN single point with band energies, 3 runs (20 atoms, spin-polarised): from 99 s (60 k-points, bands at 14 k-points) to 3.8 min (150 k-points, bands at 44 k-points) on 16 vCPUs (AMD EPYC), summing to 9.2 min.", "Our DFT code, r²SCAN+SOC single point with band energies, 3 runs (20 atoms, 60 k-points): from 12 min (bands at 14 k-points) to 46 min (with a search for the band edges over many further k-points) on 16 vCPUs, summing to 93 min.", "Together these used 54 vCPU-hours."]}}